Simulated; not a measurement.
{"formula": "VZnGa", "space_group": "P4/nmm", "property": "magnetic moments under pressure", "method": {"name": "r²SCAN, from cells of slightly less and more volume with the shape and atoms relaxed, at 0 K", "program": "dft", "known_error": "In our tests of r²SCAN on three strongly magnetic metals, the net moment's fall with pressure was within 12% of the measured one in two of them, but three times too small in YFe₂, and in 29 crystals whose d ln m/d ln V was 1 or more, another meta-GGA found no magnetic order in half, and typically differed by a factor of two in the rest."}, "notes": ["r²SCAN can give V, Cr or Mn moments that are too large, or that the real metal lacks, and may then make it far too soft. In one test, on ten metals in which a third or more of the atoms were of those elements and had at least 1 μB, three bulk moduli were 24 to 43% below the measured ones, and the rest within 18%."], "caution": "The crystal's structure or ground state is in some doubt; see the notes after the results.", "structure": {"origin_choice": 2, "cell": {"a": 3.273, "c": 8.2}, "sites": [["V", "2c", 0.25, 0.25, 0.0743], ["Zn", "2c", 0.25, 0.25, 0.4142], ["Ga", "2c", 0.25, 0.25, 0.7538]], "relaxed_in": "r²SCAN", "starting_structure": "a calculated one from the Alexandria database"}, "values": {"log_moment_slope_with_log_volume": 3.18, "hydrostatic_bulk_modulus_GPa": 96.7}, "ground_state": {"method": "r²SCAN", "program": "dft", "energy_above_hull_meV_per_atom": 107, "magnetic_order": "antiferromagnetic"}, "notes_on_the_results": {"notes": ["With 2% less and more volume (steps of 0.02 in ln V), and the shape and atoms relaxed, in the same magnetic order, the pressure changes by +2.02 and −1.85 GPa, which is a bulk modulus of 96.7 GPa. Each 1% of volume changes a by 0.37% and c by 0.27%.", "The integral of the spin density's size, which is 0.62 μB per atom, changes by −6.76% when squeezed and by +5.96% when stretched, so d ln m/d ln V is 3.18.", "The remaining notes are on the crystal's structure and ground state.", "Only some starts reach its moments, and DFT often gives such a metal moments that the real one lacks, so this one's may not be real."]}, "run_times": {"this_property": ["r²SCAN relaxation in a fixed cell, 5 runs (6 atoms, 968 k-points, spin-polarised): from 8 s (1 step) to 18 s (4 steps) on 16 vCPUs, summing to 70 s."]}}